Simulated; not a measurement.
{"step": "Ir(C2H4)2(Cp)* → Ir(C2H4)(Cp)* + C2H4*", "covered_by": "CO*, 8 in the cell, or 4.4 a nm²", "abbreviations": {"Cp": "cyclopentadienyl, C5H5"}, "face": "Ir(211)", "about": "Part of a network of reactions for the thermal atomic layer deposition of Ir on itself. The slab was cut from the crystal at rev-vdW-DF2's lattice (a = 3.859 Å), and is 8.5 Å thick, with its lowest 50% of atoms held. It has (111) terraces three atoms wide, between (100) steps. In rev-vdW-DF2's tests of this slab with Cl, CO and an adatom, a finer k-mesh than the energies' moved an energy of adsorption by up to 0.008 eV (0.4%), a wider cell (where the site was the same) by 0.009 eV (0.5%), and more held layers by 0.02 eV (1.2%), where the percentages are of those energies' mean size.", "method": "Plane-wave PAW DFT in our DFT code. rev-vdW-DF2 made the structures and vibrations, from starts that learned potentials proposed, and r²SCAN+rVV10, optB88-vdW and RPBE are single points on those structures. optB88-vdW is close kin to rev-vdW-DF2, so their agreement shows little. RPBE has no dispersion, so it binds large fragments too weakly, to the slab and to each other. A star marks what is adsorbed. Energies are electronic, with no zero-point energy unless they say so. PET-MAD ran with D3 dispersion. The slab is Ir120, with its lowest 60 atoms held, in a cell of 1.82 nm² by 25 Å, with a dipole correction. Its k-mesh is 2×2 shifted for structures and 2×2 shifted for energies, which are extrapolated from a Gaussian smearing of 0.2 eV. Each energy had a search for lower electronic states. rev-vdW-DF2's also tested for a magnet, and the other methods have spin only where it found one. In a bond or a structure the slab's atoms are marked (s) and the layer's (l), and z is from the slab's highest atom under the layer alone. Atoms count as bonded within 1.22 times the sum of their covalent radii plus 0.1 Å, and hollows of different stacking aren't told apart. Wavenumbers are with the slab held still, so by the reduced mass the stretch of a bond to one of its atoms is too low, by up to about half where that atom is much the lighter. The layer is held still too, so the stretch of a heavy atom's bond to one of its light atoms can be several times too low. The layer's copies are spectators, and whatever the equation names is added to them. Every structure has that same count, which stay whole on the slab but are arranged anew, and its energy is taken against the layer alone, as its own search arranged it, which needn't be the lowest way. What is added can squeeze the spectators into the rest of a small cell, which can cost more than on a wide face at this coverage. Only a metal atom that is added, bare or in a complex, may bond to spectators, and not if one of its ligands is their like. Any other bond to one counts as another species, and so as another step. Whether such a layer would form, or last at a process's temperature, isn't tested here. Each reactant and product is at its lowest found, in a cell of its own with the whole layer. But Ir(C2H4)2(Cp)* was sought by landing the free molecule, so a lower form may lie behind a barrier. A path may pass through such a form, and the values still count from the given one.", "the_layer_alone_in_rev-vdW-DF2": {"copies_by_their_bonds": {"C to 1 Ir": 5, "C to 2 Ir": 3}}, "search": "The learned potential PET-MAD began 32 scans, tried tops in 80 further arrangements of the spectators, and refined the lowest. Another search began from a low pose of Ir(C2H4)2(Cp)* that DFT had relaxed. DFT tried only the lowest few paths, and a lower one may exist. Moves between sites, of the spectators too, are taken to be faster than the step.", "known_errors": ["Against 15 barriers of small molecules on Ru, Rh, Ir and NiAl, derived from measurements (three are those of functionals that match molecular beams, one of them RPBE), the mean absolute error was 0.41 eV (46% of the mean size) in rev-vdW-DF2, 0.50 (55%) in r²SCAN+rVV10, 0.35 (39%) in optB88-vdW and 0.16 (18%) in RPBE. On average rev-vdW-DF2 put the 7 from the gas 0.56 eV (77%) too low, the 5 splittings on the surface 0.29 eV (31%) too low and the 3 recombinations 0.28 eV (22%) too high. In rev-vdW-DF2, 29 differences between them of over 0.2 eV (0.87 on average) were 58% off, and 86% had the right sign. So rev-vdW-DF2 missed our pass mark (0.2 eV and 25%, with differences under 50% off and 85% right in sign). RPBE met it. Trends between faces are barely tested. No measured case had a halogen, a precursor or a large ligand, or was on Mo or a silicide.", "In all 26 whole reactions that were checked against tabulated enthalpies (of metal halides, carbonyls and RuO₄), all four methods put the way from the gaseous precursor to the film too far uphill, by a mean 1.6 to 1.9 eV a molecule (47% to 57% of the mean size). Their spread doesn't show this error, and how it's shared among the steps is unknown.", "That check is of clean faces. Among spectators only two values were checked, water's binding among O on Ru and CO's barrier to burning among O on Rh (with 0.44 of a layer, against the measured 0.5), and the mean absolute error was 0.18 eV (20% of the mean size) in rev-vdW-DF2, 0.33 (37%) in r²SCAN+rVV10, 0.18 (21%) in optB88-vdW and 0.27 (30%) in RPBE. These are too few for a pass.", "A lower arrangement may exist. A fragment that is no step's reactant has seldom had such a start.", "Of 161 random states and tops on covered faces, a search twice as long from another seed found one lower by over 0.1 eV for 29 (18%), by 1.12 eV at most, and only a higher one for 25. It found one for 1 of the 2 that had none.", "In 14 random cases with no spin in the narrower cells, VASP's r²SCAN+rVV10 gave the saddles' heights over their two ends within 0.008 eV of this program's on average (1.0% of their mean size), and 0.04 eV at worst."], "outcome": "The top is a saddle that was converged on DFT's forces, with a negative curvature along its mode. DFT relaxations from its two sides gave the structures before and after it. Those could stop at 0.05 eV/Å, so either may be a shelf and no true minimum.", "top_above_the_reactants_eV": {"covered": {"rev-vdW-DF2": 0.84, "r²SCAN+rVV10": 0.98, "optB88-vdW": 0.93, "RPBE": 1.16, "range": "0.32 eV, 33% of their mean size (0.14 eV without RPBE)"}}, "top_above_the_free_molecule_eV": {"covered": {"rev-vdW-DF2": -2.73, "r²SCAN+rVV10": -3.33, "optB88-vdW": -2.63, "RPBE": 0.8, "range": "4.13 eV, 174% of their mean size (0.70 eV without RPBE)", "signs": "differ, but only by RPBE's"}}, "top_above_the_products_eV": {"covered": {"rev-vdW-DF2": 1.95, "r²SCAN+rVV10": 2.19, "optB88-vdW": 2.07, "RPBE": 2.42, "range": "0.47 eV, 22% of their mean size (0.24 eV without RPBE)"}}, "reaction_energy_eV": {"covered": {"rev-vdW-DF2": -1.11, "r²SCAN+rVV10": -1.21, "optB88-vdW": -1.14, "RPBE": -1.26, "range": "0.15 eV, 13% of their mean size (0.10 eV without RPBE)", "signs": "agree"}, "clean": {"rev-vdW-DF2": -0.57, "r²SCAN+rVV10": -0.55, "optB88-vdW": -0.59, "RPBE": -0.68}}, "rates": {"about": "By transition-state theory, at kT/h over the highest in free energy of the top and the two sides, with no tunnelling, diffusion or count of equivalent paths. Where two fragments meet, a constant is per site, and is to be multiplied by both coverages. The adsorbate's atoms vibrate harmonically on a rigid slab, with imaginary modes and those under 50 cm⁻¹ raised to that, which understates the entropy of what is loosely bound. They leave out the layer's own vibrations and the entropy of its arrangements.", "°C": [200, 300, 400], "forward": {"rev-vdW-DF2_zero_point_change_to_the_top_eV": 0.09, "rev-vdW-DF2_prefactor_over_the_top_at_300_°C_per_s": "7.6e+11", "log10_rate_constant_per_s": {"rev-vdW-DF2": [2.0, 3.7, 4.9], "r²SCAN+rVV10": [0.4, 2.4, 3.8], "optB88-vdW": [1.0, 2.9, 4.2], "RPBE": [-1.4, 0.9, 2.5], "range": [3.4, 2.8, 2.4], "range_without_RPBE": [1.6, 1.3, 1.1]}}, "backward": {"rev-vdW-DF2_zero_point_change_to_the_top_eV": -0.01, "rev-vdW-DF2_prefactor_over_the_top_at_300_°C_per_s": "1.5e+12", "log10_rate_constant_per_s": {"rev-vdW-DF2": [-8.5, -4.9, -2.3], "r²SCAN+rVV10": [-11.1, -7.0, -4.2], "optB88-vdW": [-9.8, -5.9, -3.2], "RPBE": [-13.5, -9.0, -5.8], "range": [5.0, 4.1, 3.5], "range_without_RPBE": [2.6, 2.1, 1.9]}}, "from_the_gas": {"about": "Of an ideal gas that is trapped at every collision, and then either leaves or takes this step, on 15 sites a nm². It assumes a free way to where the path begins, which may be a ready hole in the layer, so the real chance may be orders of magnitude lower.", "collisions_per_site_and_s_at_10_Pa": [4600.0, 4100.0, 3800.0], "log10_chance_per_collision_if_the_way_in_is_free": {"rev-vdW-DF2": [0.0, 0.0, 0.0], "r²SCAN+rVV10": [0.0, 0.0, 0.0], "optB88-vdW": [0.0, 0.0, 0.0], "RPBE": [-15.6, -14.1, -13.0], "range": [15.6, 14.1, 13.0], "range_without_RPBE": [0.0, 0.0, 0.0]}}}, "in_rev-vdW-DF2": {"apart": {"Ir(C2H4)2(Cp)*": "Ir to 5 Ir; C to 1 Ir (×6)", "Ir(C2H4)(Cp)*": "Ir to 5 Ir; C to 1 Ir (×4)", "C2H4*": "C to 1 Ir (×2)"}, "along_the_path": {"before": {"eV_against_the_top_on_the_structures_mesh": -0.26, "parting_Ir1–C8_Å": 2.19, "bonded": "Ir to 5 Ir; C to 1 Ir (×6)"}, "top": {"eV_against_the_top_on_the_structures_mesh": 0.0, "parting_Ir1–C8_Å": 2.48, "bonded": "Ir to 5 Ir; C to 1 Ir (×6)"}, "after": {"eV_against_the_top_on_the_structures_mesh": -0.36, "parting_Ir1–C8_Å": 3.04, "bonded": "Ir to 5 Ir; C to 1 Ir (×7)"}}, "at_the_top": {"bonds_to_the_slab_Å": {"Ir1–Ir(s)": [2.55, 2.6, 2.63, 2.67, 2.75], "C2–Ir(s)": [2.2], "C11–Ir(s)": [2.1], "C16–Ir(s)": [2.11], "C18–Ir(s)": [2.18], "C20–Ir(s)": [2.29], "C22–Ir(s)": [2.19]}, "own_bonds_Å": {"Ir1–C5": 2.08, "C2–C5": 1.48, "Ir1–C8": 2.48, "C8–C11": 1.49, "Ir1–C14": 2.3, "C14–C16": 1.51, "C16–C18": 1.51, "C18–C20": 1.48, "C14–C22": 1.47, "C20–C22": 1.43}, "bader_charge_e": -0.03, "bader_charges_e": {"Ir1": 0.24, "C2": -0.1, "C5": -0.12, "C8": -0.15, "C11": -0.12, "C14": -0.08, "C16": -0.1, "C18": -0.09, "C20": -0.08, "C22": -0.09}, "work_function_eV": {"the_layer_alone": 6.37, "with_it": 5.44}, "wavenumbers_cm-1": "147i 110 116 132 138 154 158 177 188 205 228 230 255 332 378 409 437 481 541 576 577 627 642 673 725 748 754 839 854 863 887 901 913 940 947 951 964 984 1005 1017 1031 1043 1054 1056 1089 1184 1189 1200 1218 1259 1317 1348 1358 1372 1375 1402 2843 2912 2926 2932 2992 2997 3008 3018 3030 3035 3048 3057 3094", "to_the_nearest_spectators_Å": ["H19–O(l) 2.39", "H12–O(l) 2.40", "H7–O(l) 2.53"]}}, "notes": ["Some of the clean face's values are from a cell of another width.", "The clean face's top is no saddle."], "doubts": ["The barrier to getting through the layer from the gas has no estimate here, and may be what limits this step.", "Some of these results are doubtful; see the notes after them."], "notes_on_the_results": {"doubts": ["Ir(C2H4)2(Cp)* has a ring that lies on the surface, and holds its Ir by only one carbon, so it's well on the way to splitting.", "Ir(C2H4)2(Cp)* on the clean face has a ring that lies on the slab, and holds its Ir by only one carbon, so it's well on the way to splitting.", "In rev-vdW-DF2 1 of 5 starts of Ir(C2H4)2(Cp)* on the clean face didn't stay as they were. The lowest of those became Ir(CH2CH)(C2H4)(Cp)* + H*, 0.21 eV above the given state, which may be short-lived.", "On PET-MAD 14 of 112 starts of Ir(C2H4)2(Cp)* on the clean face broke up, so it may split as it lands. Its state is only the lowest that stayed whole.", "Ir(C2H4)(Cp)* has a ring that lies on the surface, and holds its Ir by only one carbon, so it's well on the way to splitting.", "Ir(C2H4)(Cp)* on the clean face has a ring that lies on the slab, and holds its Ir by only one carbon, so it's well on the way to splitting."]}, "run_times": ["a search for a fragment's layers with the learned potential PET-MAD (196 atoms): 5,091 s on 16 vCPUs (AMD EPYC).", "anneals by molecular dynamics, and relaxations with a learned potential, and not DFT (136 atoms): 164 s on one shared H100.", "relaxations with a learned potential, and not DFT (136 atoms): 2 s on one shared H100.", "rev-vdW-DF2 relaxation of a slab in our DFT code, 4 runs (136 atoms): 426 to 865 s each on 16 vCPUs (AMD EPYC, Intel Xeon).", "rev-vdW-DF2 single point on a slab in our DFT code, with a search for lower electronic states, 3 runs (136 to 159 atoms): 74 to 1,360 s each on 16 vCPUs (AMD EPYC, Intel Xeon).", "a search for a fragment's poses with the learned potential PET-MAD (143 atoms): 3,011 s on 16 vCPUs (Intel Xeon).", "a search for a step's saddles with the learned potential PET-MAD, 3 runs (143 to 159 atoms): 1,935 to 4,747 s each on 16 vCPUs (Intel Xeon).", "a search for a fragment's poses among spectators with the learned potential PET-MAD (159 atoms): 2,330 s on 16 vCPUs (Intel Xeon).", "rev-vdW-DF2 search for a saddle and its ends in our DFT code, with the learned potential PET-MAD choosing the steps, 3 runs (159 atoms): 2,071 to 3,738 s each on 16 vCPUs (AMD EPYC, Intel Xeon).", "r²SCAN+rVV10 single point on a slab in our DFT code, with a search for lower electronic states, 2 runs (136 to 159 atoms): 334 to 890 s each on 16 vCPUs (AMD EPYC, Intel Xeon).", "optB88-vdW single point on a slab in our DFT code, with a search for lower electronic states, 2 runs (136 to 159 atoms): 98 to 170 s each on 16 vCPUs (AMD EPYC, Intel Xeon).", "RPBE single point on a slab in our DFT code, with a search for lower electronic states, 2 runs (136 to 159 atoms): 69 to 89 s each on 16 vCPUs (AMD EPYC).", "rev-vdW-DF2 force constants of an adsorbate by finite differences in our DFT code, 4 runs (159 atoms): 1,222 to 2,040 s each on 16 vCPUs (AMD EPYC)."]}